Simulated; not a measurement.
{"formula": "CaAg4Zn2Al", "space_group": "R-3m", "property": "electric field gradients and quadrupole couplings", "method": {"name": "r²SCAN", "program": "dft", "known_error": "In our tests on 74 crystals, 83 quadrupole couplings of various elements lay typically 10% from the measured ones, and within 25% four times in five, though small ones can be far off."}, "notes": ["The gradients are for atoms at rest. Vzz is the tensor's principal value of largest size. A coupling is the size of eQVzz/h, for the isotope's tabulated quadrupole moment Q (Stone, IAEA, INDC(NDS)-0833, 2021). A site's number counts its element's sites in the structure's order."], "caution": "Some of these results are doubtful; see the notes after them.", "values": {"sites": {"Ca": {"Vzz_1e21_V_per_m2": -0.49, "asymmetry": 0.0, "isotope": "43Ca", "quadrupole_coupling_size_MHz": 0.479, "highest_NQR_line_MHz": 0.103}, "Ag1": {"Vzz_1e21_V_per_m2": 1.68, "asymmetry": 0.0}, "Ag2": {"Vzz_1e21_V_per_m2": 6.35, "asymmetry": 0.0}, "Zn": {"Vzz_1e21_V_per_m2": 3.21, "asymmetry": 0.0, "isotope": "67Zn", "quadrupole_coupling_size_MHz": 9.46, "highest_NQR_line_MHz": 2.84}, "Al": {"Vzz_1e21_V_per_m2": 0.22, "asymmetry": 0.0, "Vzz_axis": "along c (towards a neighbouring Ag)", "isotope": "27Al", "quadrupole_coupling_size_MHz": 0.792, "highest_NQR_line_MHz": 0.238}}}, "structure": {"cell": {"a": 4.477, "c": 25.693}, "sites": [["Ca", "3a", 0, 0, 0], ["Ag", "6c", 0, 0, 0.1319], ["Ag", "6c", 0, 0, 0.4003], ["Zn", "6c", 0, 0, 0.2459], ["Al", "3b", 0, 0, 0.5]], "relaxed_in": "r²SCAN", "starting_structure": "a calculated one from the Alexandria database"}, "ground_state": {"method": "r²SCAN", "program": "dft", "energy_above_hull_meV_per_atom": 115, "magnetic_order": "none"}, "notes_on_the_results": {"notes": ["By Löwdin's projections, Al's p orbital along the axis of Vzz holds 0.93 electrons, and the two across it 1.03 each on average. These counts move charge from anions to cations, so they compare only between sites with like neighbours, and to about 0.03 electron. In our tests an imbalance of under 0.2 electron followed the gradient poorly.", "At Ca, Ag1, Ag2 and Zn, a coarser mesh of k-points may change the gradient by up to a quarter, or by 0.04 × 10²¹ V/m² where it is small."]}, "run_times": {"this_property": ["r²SCAN single point with electric field gradients, 2 runs (8 atoms): 12 s (1,372 k-points) and 23 s (2,916 k-points) on 16 vCPUs (Intel Xeon).", "r²SCAN single point (8 atoms, 722 k-points): 46 s on 4 vCPUs (Intel Xeon).", "Together these used 12 vCPU-minutes."]}}